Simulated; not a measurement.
{"formula": "Gd2Cl3", "space_group": "C2/m", "property": "electronic permittivity and Born charges", "method": {"name": "HSE06 perturbation theory, with the ions held, on the structure from r²SCAN+rVV10, in its magnetic order", "program": "dft", "known_error": "In our tests of HSE06 on 15 magnetic insulators, beside four in which it gave no value or didn't finish, the electronic permittivity was typically 6% from the measured one, and no crystal's mean error was much over 10%, except in two compounds of Eu, whose values were 20 and 51% too high."}, "notes": ["The indices and the reflectance, at normal incidence, hold well below the gap and above the vibrations, and the polarisability is by Clausius and Mossotti's relation. A single permittivity is a mean over directions, and the single index and the reflectance follow from the mean electronic permittivity. The principal indices are listed lowest first, and the birefringence is their spread.", "Tensors have x along a and y in the plane of a and b, and a Born tensor is that of the atom at its site's listed position, with a row for each direction of the field. An element's sites are numbered in the structure's order.", "The structure's stability wasn't tested in HSE06.", "The remaining notes are on the crystal's structure and ground state.", "r²SCAN+rVV10 can choose the wrong magnetic order, or give one to a crystal that really has none."], "caution": "Some of these results are doubtful; see the notes after them.", "values": {"electronic_permittivity": 6.43, "refractive_index": 2.54, "principal_refractive_indices": [2.224, 2.491, 2.852], "birefringence": 0.628, "reflectance_below_the_gap": 0.189, "electronic_polarisability_Å3_per_formula_unit": 20.4, "electronic_permittivity_tensor": [[5.26, 0, 0.55], [0, 8.13, 0], [0.55, 0, 5.89]], "born_charges_e": [{"site": "Gd1", "mean": 1.57, "tensor": [[2.07, 0, -0.32], [0, 2.1, 0], [-0.15, 0, 0.54]]}, {"site": "Gd2", "mean": 2.36, "tensor": [[1.89, 0, 0.52], [0, 1.71, 0], [0.9, 0, 3.47]]}, {"site": "Cl1", "mean": -1.57, "tensor": [[-0.76, 0, -0.54], [0, -1.44, 0], [-0.69, 0, -2.51]]}, {"site": "Cl2", "mean": -1.26, "tensor": [[-2.15, 0, 0.24], [0, -1.08, 0], [-0.08, 0, -0.57]]}, {"site": "Cl3", "mean": -1.09, "tensor": [[-1.05, 0, 0.1], [0, -1.29, 0], [0.03, 0, -0.93]]}]}, "structure": {"cell": {"a": 15.287, "b": 3.882, "c": 10.135, "beta": 117.94}, "sites": [["Gd", "4i", 0.0939, 0, 0.4517], ["Gd", "4i", 0.3624, 0, 0.2073], ["Cl", "4i", 0.1578, 0, 0.0086], ["Cl", "4i", 0.266, 0, 0.3787], ["Cl", "4i", 0.4519, 0, 0.7671]], "relaxed_in": "r²SCAN+rVV10", "starting_structure": "a measured one from the Crystallography Open Database"}, "ground_state": {"method": "r²SCAN+rVV10", "program": "dft", "energy_above_hull_meV_per_atom": 0, "magnetic_order": "antiferromagnetic"}, "notes_on_the_results": {"notes": ["Where the gap without exact exchange is narrow or closed, as it is here, HSE06's electronic permittivity can be far off.", "The remaining notes are on the crystal's structure and ground state.", "At its size, the gap in r²SCAN+rVV10 is typically 20 to 40% too narrow, by our tests, and can be under half the real one."]}, "run_times": {"this_property": ["HSE06 single point (10 atoms, 36 k-points, spin-polarised): 61 s on 16 vCPUs (AMD EPYC).", "HSE06 DFPT permittivity and Born charges with their ground state (10 atoms, 36 k-points, further k-points of its own for the field's response, spin-polarised): 6.9 min on 32 vCPUs (AMD EPYC).", "Together these used 3.9 vCPU-hours."]}}